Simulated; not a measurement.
{"formula": "Ti2Ni9Rh", "space_group": "P4/mmm", "property": "vacancy", "of": {"defect": "Rh vacancy", "charge": 0}, "method": {"name": "r²SCAN supercell, relaxed in a fixed cell", "program": "dft", "known_error": "In 25 pure metals the vacancy's energy was 0.3 eV from the measured one on average and up to 1.1 eV off; no alloy or metallic compound was checked, and of magnetic compounds only two oxides, whose O vacancies were 0.3 and 0.9 eV too high."}, "notes": ["It is in an antiferromagnetic supercell of 192 atoms that repeats every 10.1 Å.", "In the compound the chemical potential of Rh is at most its element's, and wherever it is lower, the vacancy costs less by as much.", "The remaining notes are on the crystal's structure and ground state.", "r²SCAN can give a metal moments that are too large, or that the real one lacks, and can choose the wrong order."], "caution": "The crystal's structure or ground state is in some doubt; see the notes after the results.", "structure": {"cell": {"a": 3.57, "c": 10.782}, "sites": [["Ti", "2g", 0, 0, 0.3332], ["Ni", "1c", 0.5, 0.5, 0], ["Ni", "2e", 0, 0.5, 0.5], ["Ni", "2h", 0.5, 0.5, 0.3351], ["Ni", "4i", 0, 0.5, 0.1685], ["Rh", "1a", 0, 0, 0]], "relaxed_in": "r²SCAN", "starting_structure": "a calculated one from the Alexandria database"}, "values": {"formation_energy_with_its_atom_put_in_its_element_eV": 0.9, "the_same_with_no_atom_moved_eV": 1.04, "element_as": "fcc Rh (space group Fm-3m)", "change_of_net_moment_muB": 1.0}, "ground_state": {"method": "r²SCAN", "program": "dft", "energy_above_hull_meV_per_atom": 85, "magnetic_order": "antiferromagnetic", "kind_of_order_is_decided_in_this_method": false}, "notes_on_the_results": {"notes": ["Relaxing moves the nearest atoms: 12 Ni by 0.05 Å inwards on average.", "A learned potential (PET-OMat) gave DFT its first guess, and found no other low minimum by pushing the atoms around this vacancy.", "The remaining notes are on the crystal's structure and ground state.", "The magnetic order is undecided, since the lowest states are too close to rank with confidence.", "The ground state leaves out spin–orbit coupling, which is strong on Rh, and can change or remove the moments, and with them the order and any gap."]}, "run_times": {"this_property": ["Choice of a supercell: 2 s on 16 vCPUs (AMD EPYC).", "The learned potential PET-OMat, relaxations of a supercell with a vacancy (191 atoms, 1 defect position): 73 s on 16 vCPUs (AMD EPYC).", "r²SCAN relaxation in a fixed cell, 2 runs (8 k-points, spin-polarised, 4 steps): 3.5 min (191 atoms) and 7.6 min (192 atoms) on 16 vCPUs.", "r²SCAN single point, 3 runs (spin-polarised): from 44 s (24 atoms, 512 k-points) to 6.2 min (191 atoms, 64 k-points) on 16 vCPUs (AMD EPYC), summing to 9.6 min.", "r²SCAN single point (24 atoms, 64 k-points, spin-polarised): 50 s on 4 vCPUs (Intel Xeon).", "Together these used 5.9 vCPU-hours.", "Its runs, timed or not, include those on the perfect crystal, but not any shared ones behind its element's energy."]}}